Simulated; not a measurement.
{"formula": "C34H44", "space_group": "P-1", "property": "band gap", "method": {"name": "HSE06, without phonons or spin–orbit coupling, but for the values that name the coupling", "program": "dft", "known_error": ""}, "notes": ["Coordinates of k are in the reciprocal axes of the conventional cell."], "values": {"band_gap_eV": 2.08, "gap_type": "direct", "valence_top_at": "zone-boundary point k = (0, 0, 0.5)", "conduction_bottom_at": "zone-boundary point k = (0, 0, 0.5)", "least_direct_gap_eV": 2.08, "band_gap_with_spin_orbit_eV": 2.08}, "structure": {"cell": {"a": 5.26, "b": 8.427, "c": 14.897, "alpha": 101.89, "beta": 98.93, "gamma": 97.43}, "sites": [["C", "2i", 0.013, 0.4945, 0.3681], ["C", "2i", 0.0164, 0.0244, 0.6744], ["C", "2i", 0.0805, 0.0118, 0.1777], ["C", "2i", 0.0817, 0.0643, 0.7749], ["C", "2i", 0.1151, 0.058, 0.5236], ["C", "2i", 0.1838, 0.5654, 0.3075], ["C", "2i", 0.1729, 0.0958, 0.6215], ["C", "2i", 0.2152, 0.0932, 0.3731], ["C", "2i", 0.2212, 0.6288, 0.6901], ["C", "2i", 0.2274, 0.6566, 0.9345], ["C", "2i", 0.2738, 0.1299, 0.4702], ["C", "2i", 0.3072, 0.128, 0.2244], ["C", "2i", 0.3231, 0.1871, 0.8223], ["C", "2i", 0.3325, 0.6733, 0.0376], ["C", "2i", 0.3777, 0.1706, 0.3196], ["C", "2i", 0.3865, 0.7043, 0.6297], ["C", "2i", 0.4128, 0.2052, 0.9265], ["H", "2i", 0.037, 0.9844, 0.102], ["H", "2i", 0.0474, 0.5673, 0.9094], ["H", "2i", 0.0534, 0.4059, 0.5862], ["H", "2i", 0.0822, 0.6408, 0.2672], ["H", "2i", 0.1274, 0.4335, 0.4145], ["H", "2i", 0.1524, 0.7255, 0.7367], ["H", "2i", 0.1877, 0.7126, 0.0792], ["H", "2i", 0.1865, 0.7741, 0.9204], ["H", "2i", 0.24, 0.4668, 0.2584], ["H", "2i", 0.264, 0.2464, 0.9658], ["H", "2i", 0.2615, 0.7609, 0.5837], ["H", "2i", 0.3621, 0.6428, 0.3497], ["H", "2i", 0.2962, 0.3084, 0.8096], ["H", "2i", 0.3472, 0.1831, 0.656], ["H", "2i", 0.3393, 0.5669, 0.7348], ["H", "2i", 0.3637, 0.553, 0.0501], ["H", "2i", 0.3693, 0.6162, 0.8921], ["H", "2i", 0.4263, 0.1836, 0.1821], ["H", "2i", 0.4478, 0.2163, 0.5068], ["H", "2i", 0.4418, 0.085, 0.9403], ["H", "2i", 0.4501, 0.6051, 0.5825], ["H", "2i", 0.4849, 0.1543, 0.7879]], "relaxed_in": "r²SCAN+rVV10", "starting_structure": "a measured one from the Crystallography Open Database"}, "ground_state": {"method": "r²SCAN+rVV10", "program": "dft", "energy_above_hull_meV_per_atom": 78, "band_gap_eV": 1.57, "magnetic_order": "none"}, "notes_on_the_results": {"notes": ["Spin–orbit coupling doesn't change the gap in r²SCAN on this structure, and so is taken not to change HSE06's.", "The remaining notes are on the crystal's structure and ground state.", "Its volume ends 7% smaller than in the measured structure from which it began. The calculation leaves out thermal and zero-point expansion."]}, "run_times": {"this_property": ["HSE06 single point with band energies (78 atoms, 20 k-points, bands at 6 k-points): 39 s on 32 vCPUs (Intel Xeon).", "r²SCAN single point, 2 runs (78 atoms): 10 s (20 k-points) and 37 s (80 k-points) on 16 vCPUs.", "r²SCAN single point with band energies, 2 runs (78 atoms, 20 k-points): 16 s (bands at 7 k-points) and 35 s (bands at 76 k-points) on 16 vCPUs (Intel Xeon).", "r²SCAN+SOC single point with band energies (78 atoms, 20 k-points, with a search for the band edges over many further k-points): 31 s on 16 vCPUs (AMD EPYC).", "Together these used 55 vCPU-minutes.", "Of these, the runs added for a study of the band edges with spin–orbit coupling (methods run: r²SCAN, r²SCAN+SOC) used 34 vCPU-minutes.", "A calculation may also rest on runs that weren't added for it."]}}